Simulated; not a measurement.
{"formula": "KIO2F2", "space_group": "Pca2_1", "property": "Pockels effect", "method": {"name": "r²SCAN perturbation theory for χ⁽²⁾, the Raman tensors, the Born charges and the vibrations at Γ, in a clamped cell at 0 K and at low optical frequency", "program": "The DFT code, with our own scripts for combining those by Veithen, Gonze and Ghosez's formula", "known_error": "In our tests on ten bulk crystals with gaps over 1.5 eV in r²SCAN, a main entry was typically 16% from the measured one and 0.6 to 1.3 times it, but three or four times off against films of AlN and GaN, and other entries were rougher."}, "notes": ["r is in Voigt's notation, with x, y and z along a, b and c. Symmetry gives the entries that aren't listed, and all change sign in the inverted crystal.", "Each largest value is over all polarisations of the light and directions of the field. The field's sense, which isn't given, is the one that makes r positive, and its parts' signs follow that.", "A field E changes the refractive index n by −n³rE/2.", "The values leave out spin–orbit coupling.", "The remaining notes are on the crystal's structure and ground state.", "The gap of a halide in r²SCAN is typically 25 to 35% too narrow, by our tests.", "With spin–orbit coupling a gap in r²SCAN is usually too narrow, so it needn't be nearer the real one than the gap without."], "structure": {"cell": {"a": 8.296, "b": 6.076, "c": 8.319}, "sites": [["K", "4a", 0.2108, 0.0374, 0], ["I", "4a", -0.003, 0.4319, 0.2838], ["O", "4a", 0.0433, 0.6527, 0.9853], ["O", "4a", 0.2002, 0.3386, 0.2606], ["F", "4a", 0.0692, 0.7278, 0.3635], ["F", "4a", 0.0794, 0.8706, 0.7069]], "relaxed_in": "r²SCAN", "starting_structure": "a calculated one from the Materials Project"}, "values": {"largest_r_pm_per_V": 6.93, "largest_n3r_pm_per_V": 29.7, "largest_n3r_over_the_permittivity_along_the_field_pm_per_V": 5.38, "of_the_largest_r": {"light_polarised": "along c", "field": "along c", "electrons_part_pm_per_V": 3.35, "ions_part_pm_per_V": 3.58, "clamped_permittivity_along_the_field": 5.52, "vibrations_that_give_most": [{"frequency_cm-1": 808, "part_pm_per_V": 1.5, "kinetic_energy": "91% on O"}, {"frequency_cm-1": 128, "part_pm_per_V": -1.5, "kinetic_energy": "49% on K and 38% on O"}, {"frequency_cm-1": 338, "part_pm_per_V": 1.15, "kinetic_energy": "81% on O and 12% on I"}]}, "r_pm_per_V": {"r33": 6.93, "r42": 1.7, "r13": 0.88, "r23": 0.58, "r51": 0.36}, "electrons_parts_pm_per_V": {"r33": 3.35, "r42": 0.55, "r13": 0.06, "r23": 0.59, "r51": 0.06}, "ions_parts_pm_per_V": {"r33": 3.58, "r42": 1.15, "r13": 0.82, "r23": -0.01, "r51": 0.31}, "refractive_indices_for_light_polarised": {"along a": 1.628, "along b": 1.567, "along c": 1.624}}, "measured": ["Measured: refractive index 1.554 (at 1064 nm, least principal value).", "Measured: refractive index 1.597 (at 1064 nm, greatest principal value)."], "ground_state": {"method": "r²SCAN", "program": "dft", "energy_above_hull_meV_per_atom": 0, "magnetic_order": "none"}, "notes_on_the_results": {"notes": ["The electrons' response keeps r²SCAN's own gap, which is about 4.8 eV on its k-mesh, though a mesh can miss the band edges. The cell is clamped, as above its acoustic resonances, so the part that a piezoelectric strain adds is left out.", "The product n³r is largest for about the same light and field as r.", "The ratio of n³r to the clamped permittivity along the field is largest for about the same light and field as r."]}, "run_times": {"this_property": ["r²SCAN DFPT Raman tensors and χ⁽²⁾ with their ground state (24 atoms, 12 k-points, 36-point k-mesh for the density and further k-points of its own for the field's response): 88 s on 16 vCPUs (AMD EPYC).", "r²SCAN DFPT Γ-point phonons, permittivity and Born charges with their ground state (24 atoms, 24 k-points, further k-points of its own for the field's response): 66 s on 16 vCPUs (AMD EPYC).", "Together these used 41 vCPU-minutes."]}}